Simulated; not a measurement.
{"formula": "Sc3Co2Ni", "space_group": "P4/mmm", "property": "magnetic moments under pressure", "method": {"name": "r²SCAN, from cells of slightly less and more volume with the shape and atoms relaxed, at 0 K", "program": "dft", "known_error": "In our tests of r²SCAN on three strongly magnetic metals, the net moment's fall with pressure was within 12% of the measured one in two of them, but three times too small in YFe₂, and in 29 crystals whose d ln m/d ln V was 1 or more, another meta-GGA found no magnetic order in half, and typically differed by a factor of two in the rest."}, "notes": ["The remaining notes are on the crystal's structure and ground state.", "r²SCAN can give a metal moments that are too large, or that the real one lacks, and can choose the wrong order."], "values": {"log_moment_slope_with_log_volume": 2.0, "hydrostatic_bulk_modulus_GPa": 106}, "structure": {"cell": {"a": 3.153, "c": 9.383}, "sites": [["Sc", "1a", 0, 0, 0], ["Sc", "2g", 0, 0, 0.3309], ["Co", "2h", 0.5, 0.5, 0.1698], ["Ni", "1d", 0.5, 0.5, 0.5]], "relaxed_in": "r²SCAN", "starting_structure": "a calculated one from the Alexandria database"}, "ground_state": {"method": "r²SCAN", "program": "dft", "energy_above_hull_meV_per_atom": 0, "magnetic_order": "ferromagnetic"}, "notes_on_the_results": {"notes": ["With 2% less and more volume (steps of 0.02 in ln V), and the shape and atoms relaxed, in the same magnetic order, the pressure changes by +2.21 and −2.03 GPa, which is a bulk modulus of 106 GPa. Each 1% of volume changes a by 0.33% and c by 0.35%.", "The integral of the spin density's size, which is 0.76 μB per atom, changes by −3.99% when squeezed and by +4.01% when stretched, so d ln m/d ln V is 2.00. The net moment changes by +0.009 and −0.010 μB per formula unit."]}, "run_times": {"this_property": ["r²SCAN relaxation in a fixed cell, 5 runs (6 atoms, 968 k-points, spin-polarised): from 10 s (1 step) to 17 s (3 steps) on 16 vCPUs, summing to 64 s."]}}